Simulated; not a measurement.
{"formula": "LiCeP4O12", "space_group": "C2/c", "property": "effective masses", "method": {"name": "r²SCAN+U without spin–orbit coupling or phonons, as the bare bands' conductivity masses, averaged over each edge's carriers at 300 K", "program": "The DFT code and BoltzTraP2 26.3.1"}, "notes": ["A carrier's mass is the harmonic mean over directions.", "The distance to the next band is the least at one k-point, among the states within 0.1 eV of the edge.", "A density-of-states mass is that of one band with both spins which would hold as many carriers.", "The moments are held in their order, which a real crystal may have lost at 300 K. Another order, even of nearly the same energy, can halve or double a heavy mass.", "Values are capped at 50 mₑ. A heavier mass is only rough, and the interpolation's noise can make it far too light.", "These masses can depend strongly on the U, and with the same U two codes differed by a quarter in one of our tests. Real carriers in such a crystal may hop as small polarons, which are left out.", "Coordinates of k are in the reciprocal axes of the conventional cell.", "The remaining notes are on the crystal's structure and ground state.", "In our tests on UO₂, CeO₂ and CeF₃, the gap in r²SCAN+U was about 1 to 3 eV too narrow (against the measured gaps in Chen and Kaltsoyannis, J. Phys. Chem. C 126, 11426, 2022; Lukens et al., Chemical Science, 2023; and Itoh et al., Journal of Luminescence, 2009).", "r²SCAN+U can choose the wrong magnetic order, or give one to a crystal that really has none."], "caution": "Some of these results are doubtful; see the notes after them.", "values": {"electron_mass_mₑ": "over 50", "electron_masses_by_direction_mₑ": {"at 3° from the normal to the bc plane": "over 50", "across that direction": "over 50"}, "electron_density_of_states_mass_mₑ": 28, "effective_density_of_conduction_states_at_300_K_per_cm3": 3.7e+21, "conduction_bottom_at": "zone-boundary point k = (0.5, 0.5, −0.5)", "distance_to_the_next_conduction_band_of_its_spin_eV": 0.0, "distance_to_the_conduction_bottom_of_the_other_spin_eV": 0.9, "hole_mass_mₑ": "over 50", "hole_masses_by_direction_mₑ": {"along c": "over 50", "along b": "over 50", "normal to the bc plane": "over 50"}, "hole_density_of_states_mass_mₑ": 23, "effective_density_of_valence_states_at_300_K_per_cm3": 2.9e+21, "valence_top_at": "zone-boundary point k = (1, 0, 0)", "distance_to_the_next_valence_band_of_its_spin_eV": 0.0, "distance_to_the_valence_top_of_the_other_spin_eV": "over 3"}, "structure": {"cell": {"a": 16.536, "b": 7.1, "c": 9.868, "beta": 126.42}, "sites": [["Li", "4e", 0, 0.1999, 0.25], ["Ce", "4e", 0, 0.6977, 0.25], ["P", "8f", 0.1386, 0.0614, 0.1647], ["P", "8f", 0.1495, 0.3363, 0.5965], ["O", "8f", 0.0653, 0.009, 0.201], ["O", "8f", 0.0752, 0.3953, 0.4175], ["O", "8f", 0.1148, 0.2237, 0.0514], ["O", "8f", 0.1307, 0.3821, 0.7227], ["O", "8f", 0.1615, 0.1129, 0.5906], ["O", "8f", 0.2433, 0.092, 0.3453]], "relaxed_in": "r²SCAN+U (U = 1 eV on Ce)", "starting_structure": "a measured one from the Crystallography Open Database"}, "ground_state": {"method": "r²SCAN+U", "program": "dft", "energy_above_hull_meV_per_atom": 0, "magnetic_order": "ferromagnetic", "kind_of_order_is_decided_in_this_method": false}, "notes_on_the_results": {"notes": ["The conduction band comes within 0.02 eV of its bottom at the zone-boundary point k = (1, 0, 0) too.", "Electrons, whose edge lies at the zone-boundary point k = (0.5, 0.5, −0.5): 2500 mₑ at 3° from the normal to the bc plane and 1300 across that direction, with a harmonic mean of 1500. Their band comes within 0.02 eV of that edge at the zone-boundary point k = (1, 0, 0), where the gap counts as direct. Their density-of-states mass, that of one band with both spins which would hold as many carriers as all their valleys do, is 27.9 mₑ. At the edge's own wavevector, the next band of its spin lies 0.01 eV higher. Among the states within 0.1 eV of the edge, that vertical distance falls to zero. The other spin's edge lies about 0.90 eV higher.", "Holes, whose edge lies at the zone-boundary point k = (1, 0, 0): 520 mₑ along c, 2100 along b and 2700 normal to the bc plane, with a harmonic mean of 1100. Their density-of-states mass, that of one band with both spins which would hold as many carriers as all their valleys do, is 23.5 mₑ. At the edge's own wavevector, the next band of its spin lies 0.02 eV lower. Among the states within 0.1 eV of the edge, that vertical distance falls to zero. The other spin's edge lies about 3.09 eV lower.", "The gap of these bands, 2.06 eV, is well under HSE06's, 4.84, so their edges may be other states than the real ones, or have other shapes.", "The conduction band may be cerium's 4f, which r²SCAN misplaces.", "The interpolation failed our checks on a uniform k-mesh of 135 points, so these masses are from one of 320, with any finer points near the band edges.", "The remaining notes are on the crystal's structure and ground state.", "The magnetic order is undecided, since the lowest states are too close to rank with confidence."], "on_the_method": {"known_error": "We have no test on magnets or on bands as narrow as its electrons' and holes', whose masses depend strongly on the functional and the U, and whose real carriers often hop as small polarons."}}, "run_times": {"this_property": ["r²SCAN+U single point with band energies, 9 runs (36 atoms, 96 k-points, spin-polarised): from 1.7 min (bands at 40 k-points) to 4.5 min (bands at 320 k-points) on 16 vCPUs (AMD EPYC), summing to 26 min.", "BoltzTraP2, band interpolation and Boltzmann transport, 2 runs (36 atoms, 8 bands): 4 s (40 irreducible k-points) and 4 s (95 irreducible k-points) on 4 vCPUs (Intel Xeon).", "Together these used 7.0 vCPU-hours."]}}